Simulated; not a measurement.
{"fragment": "SiHCl3", "formula": "SiHCl3", "covered_by": "iPr-amd*, 2 in the cell, or 1.3 a nm²", "abbreviations": {"iPr-amd": "N,N'-diisopropylacetamidinate, C8H17N2"}, "face": "CoSi(100)", "about": "Part of a network of reactions for the thermal atomic layer deposition of CoSi on itself. The slab was cut from the crystal at rev-vdW-DF2's lattice (a = 4.419 Å), and is 7.5 Å thick, with its lowest 50% of atoms held and Co and Si outermost. In rev-vdW-DF2 it had the lowest surface energy, by only 1 to 3%, of 29 endings of 6 low-index faces that aren't polar, each in its smallest cell, at chemical potentials midway between those of the film's equilibria with its two neighbouring solids. In rev-vdW-DF2's tests of this slab with Cl, CO and an adatom, a finer k-mesh than the energies' moved an energy of adsorption by up to 0.008 eV (0.5%), a wider cell (where the site was the same) by 0.005 eV (0.3%), and more held layers by 0.01 eV (0.7%), where the percentages are of those energies' mean size. The clean slab has no moment in rev-vdW-DF2, but r²SCAN+rVV10 has a magnetic state that is 20 meV an atom lower, which isn't used.", "method": "Plane-wave PAW DFT in our DFT code. rev-vdW-DF2 made the structures and vibrations, from starts that learned potentials proposed, and r²SCAN+rVV10, optB88-vdW and RPBE are single points on those structures. optB88-vdW is close kin to rev-vdW-DF2, so their agreement shows little. RPBE has no dispersion, so it binds large fragments too weakly, to the slab and to each other. A star marks what is adsorbed. Energies are electronic, with no zero-point energy unless they say so. PET-MAD ran with D3 dispersion. The slab is Co64Si64, with its lowest 64 atoms held, in a cell of 1.56 nm² by 27.5 Å, with a dipole correction. Its k-mesh is 2×2 shifted for structures and 2×2 shifted for energies, which are extrapolated from a Gaussian smearing of 0.2 eV. Each energy had a search for lower electronic states. rev-vdW-DF2's also tested for a magnet, and the other methods have spin only where it found one. In a bond or a structure the slab's atoms are marked (s) and the layer's (l), and z is from the slab's highest atom under the layer alone. Atoms count as bonded within 1.22 times the sum of their covalent radii plus 0.1 Å, and hollows of different stacking aren't told apart. Wavenumbers are with the slab held still, so by the reduced mass the stretch of a bond to one of its atoms is too low, by up to about half where that atom is much the lighter. The layer is held still too, so the stretch of a heavy atom's bond to one of its light atoms can be several times too low. The layer's copies are spectators, and whatever the equation names is added to them. Every structure has that same count, which stay whole on the slab but are arranged anew, and its energy is taken against the layer alone, as its own search arranged it, which needn't be the lowest way. What is added can squeeze the spectators into the rest of a small cell, which can cost more than on a wide face at this coverage. Only a metal atom that is added, bare or in a complex, may bond to spectators, and not if one of its ligands is their like. Any other bond to one counts as another species, and so as another step. Whether such a layer would form, or last at a process's temperature, isn't tested here.", "the_layer_alone_in_rev-vdW-DF2": {"copies_by_their_bonds": {"N to 1 Co; N to 1 Si": 2}}, "known_errors": ["Against 9 binding energies of H, O and small molecules on Ru, Rh and Ir, derived from measurements, the mean absolute error was 0.33 eV (29% of the mean size) in rev-vdW-DF2, 0.49 (43%) in r²SCAN+rVV10, 0.33 (29%) in optB88-vdW and 0.29 (25%) in RPBE. In rev-vdW-DF2, all of them were too strong. RPBE's error is mostly that of NH₃ and two alkanes, which it binds too weakly or not at all. In rev-vdW-DF2, 7 differences between them of over 0.2 eV (0.61 on average) were 25% off, and 100% had the right sign. So rev-vdW-DF2 missed our pass mark (0.2 eV and 25%, with differences under 50% off and 85% right in sign). Trends between faces are barely tested. No measured case had a halogen, a precursor or a large ligand, or was on Mo or a compound.", "That check is of clean faces. Among spectators only two values were checked, water's binding among O on Ru and CO's barrier to burning among O on Rh (with 0.44 of a layer, against the measured 0.5), and the mean absolute error was 0.18 eV (20% of the mean size) in rev-vdW-DF2, 0.33 (37%) in r²SCAN+rVV10, 0.18 (21%) in optB88-vdW and 0.27 (30%) in RPBE. These are too few for a pass.", "A lower arrangement may exist. A fragment that is no step's reactant has seldom had such a start.", "Of 161 random states and tops on covered faces, a search twice as long from another seed found one lower by over 0.1 eV for 29 (18%), by 1.12 eV at most, and only a higher one for 25. It found one for 1 of the 2 that had none.", "In 14 random cases with no spin in the narrower cells, VASP's r²SCAN+rVV10 gave the saddles' heights over their two ends within 0.008 eV of this program's on average (1.0% of their mean size), and 0.04 eV at worst."], "search": "The learned potential PET-MAD relaxed 56 starts, and then 32 changes to the lowest. The starts brought the free molecule down onto the layer or into a hole in it, or took its poses from the clean face, so a lower form may lie behind a barrier. Some were set aside, as it broke up (3 starts). Another learned potential relaxed the lowest again. DFT relaxed 5 of the proposed structures.", "reaction": "SiHCl3(g) → SiHCl3*", "its_energy_eV": {"covered": {"rev-vdW-DF2": -0.47, "r²SCAN+rVV10": -0.58, "optB88-vdW": -0.62, "RPBE": 1.02, "range": "1.64 eV, 244% of their mean size (0.15 eV without RPBE)", "signs": "differ, but only by RPBE's"}, "clean": {"r²SCAN+rVV10": -1.27, "optB88-vdW": -1.19, "RPBE": 0.01}}, "rise_from_the_clean_face_eV": {"r²SCAN+rVV10": 0.69, "optB88-vdW": 0.57, "RPBE": 1.01, "signs": "agree"}, "in_rev-vdW-DF2": {"bonded": "Cl to 1 Co", "bonded_on_the_clean_face": "Si to 1 Co; Cl to 1 Co (×2)", "bonds_to_the_slab_Å": {"Cl5–Co(s)": [2.45]}, "own_bonds_Å": {"Cl1–Si2": 2.04, "Si2–H3": 1.48, "Si2–Cl4": 2.06, "Si2–Cl5": 2.08}, "bader_charge_e": -0.06, "bader_charges_e": {"Cl1": -0.74, "Si2": 2.75, "H3": -0.61, "Cl4": -0.74, "Cl5": -0.73}, "work_function_eV": {"the_layer_alone": 3.44, "with_it": 3.48}, "wavenumbers_cm-1": "18 32 39 56 75 113 166 171 223 443 524 561 721 739 2201", "to_the_nearest_spectators_Å": ["Cl5–H(l) 2.70", "Si2–H(l) 3.23"], "structure_Å": "Cl1 0.00 0.00 3.09; Si2 1.85 -0.86 3.03; H3 1.86 -2.06 2.17; Cl4 2.43 -1.33 4.95; Cl5 3.23 0.51 2.29; Co(s) 2.84 0.47 -0.12; H(l) 1.63 2.64 2.72; H(l) 4.60 -2.53 3.13"}, "notes": ["Some of the clean face's values are from a cell of another width.", "SiHCl3* is bound differently on the clean face (Si to 1 Co; Cl to 1 Co (×2)), so the two faces' values are of unlike states."], "doubts": ["Some of these results are doubtful; see the notes after them."], "notes_on_the_results": {"doubts": ["SiHCl3* on the clean face has a pose 0.54 eV lower in rev-vdW-DF2 that counts as broken, though its Si–H distance is only 1.91 Å, so its energy depends on where a bond is taken to end.", "In rev-vdW-DF2 4 of 5 starts of SiHCl3* on the clean face didn't stay as they were. The lowest of those became SiCl3* + H*, 0.54 eV below the given state, which may be short-lived.", "On PET-MAD 16 of 112 starts of SiHCl3* on the clean face broke up, so it may split as it lands. Its state is only the lowest that stayed whole."]}, "run_times": ["a search for a fragment's layers with the learned potential PET-MAD (236 atoms): 4,004 s on 16 vCPUs (AMD EPYC).", "anneals by molecular dynamics, and relaxations with a learned potential, and not DFT (182 atoms): 47 s on one shared H100.", "relaxations with a learned potential, and not DFT, 2 runs (182 to 187 atoms): 2 to 3 s each on one shared H100.", "rev-vdW-DF2 relaxation of a slab in our DFT code, 9 runs (182 to 187 atoms): 318 to 784 s each on 16 vCPUs (AMD EPYC, Intel Xeon).", "rev-vdW-DF2 single point on a slab in our DFT code, with a search for lower electronic states, 5 runs (182 to 187 atoms): 48 to 6,671 s each on 16 vCPUs (AMD EPYC, Intel Xeon).", "a search for a fragment's poses with the learned potential PET-MAD (133 atoms): 1,006 s on 16 vCPUs (AMD EPYC).", "a search for a fragment's poses among spectators with the learned potential PET-MAD (187 atoms): 904 s on 16 vCPUs (AMD EPYC).", "r²SCAN+rVV10 single point on a slab in our DFT code, with a search for lower electronic states, 2 runs (182 to 187 atoms): 268 to 545 s each on 16 vCPUs (AMD EPYC).", "optB88-vdW single point on a slab in our DFT code, with a search for lower electronic states, 2 runs (182 to 187 atoms): 57 to 98 s each on 16 vCPUs (AMD EPYC).", "RPBE single point on a slab in our DFT code, with a search for lower electronic states, 2 runs (182 to 187 atoms): 67 to 107 s each on 16 vCPUs (AMD EPYC, Intel Xeon).", "rev-vdW-DF2 force constants of an adsorbate by finite differences in our DFT code (187 atoms): 1,184 s on 16 vCPUs (Intel Xeon)."]}